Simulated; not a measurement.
{"film": "amorphous InGaZnO₄", "defect": "an oxygen vacancy", "method": "Plane-wave PAW DFT in VASP 6.6.1, with the potentials In_d, Ga_d_GW, Zn, O and H, at 450 eV, in a periodic amorphous cell of about 72 metal atoms, made self-consistent at the one k-point (¼, ¼, ¼). Each run begins with a rough one in PBEsol, which in a charged cell gives a BRMIX warning, as it starts from neutral atoms. Every run is a single point at a structure that r²SCAN relaxed in our DFT code, in a cell that a learned potential had quenched. A defect's structure is a minimum from a search about one site. It needn't be the lowest there, nor its charge the stable one. The cell has one defect for about 100 O, and a uniform background cancels any charge. Its O are matched to the perfect film's by the least movement, which also names any vacant site, and a distance from the defect is from the nearest of that site and its H. The O K edge is the absorption of X-rays by one O's 1s electron, in the dipole approximation, as the mean of three polarisations. The cell is made self-consistent, without spin, with a whole 1s electron or half of one taken from that O and from the cell, in the meta-GGA r²SCAN or LAK. With that density held, the empty levels are found at four special k-points. A line's energy is its level, plus the cost in total energy of the whole hole in the same functional, plus one constant for each method, which puts crystalline ZnO's highest peak at 537.6 eV, the median of seven published spectra, which span 1.1 eV. Lines are Gaussians, 1 eV wide at half height, and there are no vibrations or excitations of a second electron. Everything is for 528 to 548 eV. The edge is where the cross-section first reaches 0.25 Mb, the mean energy is weighted by it, and a peak is a maximum that stands out by 3% of the highest. An initial-state shift is the depth of r²SCAN's 1s level with no hole, less the mean in the perfect cell. For that, the levels of the half of the atoms that lie furthest from the defect are aligned with the perfect cell's. The O is the hydroxyl's, or at a vacancy the one within 4 Å whose level the vacancy changes most, up or down. It's compared with the O at the same site of the perfect film. A film's spectrum would be the mean over all its O. In, Ga and Zn count as bonded to O within 2.65, 2.35 and 2.5 Å, and to H within 2.45, 2.2 and 2.25, and H to O within 1.3.", "film's_making": "The film is modelled by 8 cubic, periodic and stoichiometric cells of 168 atoms, with no surface and no hydrogen of their own. A learned potential cooled each from a melt, at 10 K/ps from 1,900 to 700 K, at no pressure. r²SCAN relaxed the cells to zero pressure, though a cube keeps a shear stress of about 1 GPa, and aged them: it put a vacancy (neutral, and +2) or a proton at each O, or a hydride beside each metal atom, relaxed, undid that and relaxed again, and kept any form that was over 0.04 eV lower with no O–O or metal–metal bond. A wider search can still find lower ones. A sputtered or ALD film isn't made so, and its structure may differ.", "known_errors": "At three sites in r²SCAN with a whole hole, a 3×3×3 mesh in place of the four k-points changed the cross-section by 1% on average, and moved the edge and peaks by at most 0.1 eV, though a faint peak can come or go. No larger cell was tried, and no second code has repeated a spectrum.", "lab_check": "Six measured peaks of crystalline β-Ga₂O₃, In₂O₃ and Mg(OH)₂ were compared with our nearest ones. On the scale that we had fixed beforehand, from the highest peaks of ZnO and MgO, r²SCAN's with a whole hole were 1.0 eV off on average, or 30% of the peaks' spacing, which misses our bar of 15%. That matched different peaks of MgO, so after seeing the spectra we set the scale here on ZnO alone. On it the miss is 0.5 eV (15%) with a whole hole in either functional, which is no fresh test. Half a hole does as well on the oxides, but gives no separate first peak in the hydroxide. The heights weren't checked, and we found no measured spectrum of a film like these or of a defect.", "series": "O K edges: oxygen vacancies in amorphous InGaZnO₄", "cell": {"name": "cell 5, site 159", "atoms_with_no_defect": "In24 Ga24 Zn24 O96", "side_Å": 12.84, "film's_density_g/cm³": 5.84}, "charge": "0", "metals_about_the_vacant_site_in_the_perfect_film": "Ga2Zn", "atoms_within_4_Å_of_the_defect_or_described_below,_by_their_numbers_in_this_cell,_xyz_in_Å": "the vacant site: 0.00 0.00 0.00; Ga 46: 0.53 -0.88 1.27; Zn 48: -1.62 0.08 -0.28; Ga 38: 1.14 0.91 -0.87; O 111: 1.93 -1.06 -0.39; O 100: 0.27 2.79 -0.55; O 130: -2.27 1.74 0.58; O 151: -0.58 -0.67 2.80; O 97: 2.14 -0.17 2.04; O 158: -2.44 -1.70 0.16; Zn 55: -0.68 2.80 1.26; O 95: 2.59 1.80 0.00; O 160: 0.66 -2.76 1.42; O 101: 1.65 0.78 -2.61; In 3: 1.28 -2.72 -1.41; O 128: -2.92 0.38 -1.82; Ga 30: 2.68 1.61 1.92; O 145: -0.53 -3.63 -1.21; O 119: 1.39 3.01 2.00; In 18: -1.24 -3.66 0.77; O 157: -1.87 -1.97 -2.92", "O": "atom 100", "is": "the most changed O within 4 Å", "neighbours_(and_how_many_O_each_metal_has)": "Ga at 2.05 Å (6 O), Zn at 2.05 Å (5 O), Ga at 2.09 Å (4 O), In at 2.15 Å (5 O)", "from_the_defect_Å": 2.85, "in_the_perfect_film": "Ga at 1.93 Å (6 O), Zn at 1.94 Å (5 O), In at 2.07 Å (5 O)", "moved_from_there_Å": 0.28, "initial-state_shift_in_r²SCAN_eV": 0.18, "of_which_the_change_from_the_perfect_film_eV": 0.79, "absorption_in_the_perfect_film": {"cross-section_in_Mb_at_every_0.5_eV_from_528_eV": {"r²SCAN, whole hole": "0.00 0.00 0.00 0.00 0.01 0.04 0.13 0.24 0.33 0.44 0.59 0.77 1.00 1.16 0.96 0.70 0.57 0.53 0.53 0.56 0.61 0.66 0.66 0.65 0.67 0.71 0.68 0.64 0.55 0.44 0.40 0.40 0.37 0.34 0.35 0.36 0.38 0.39 0.37 0.36 0.34", "r²SCAN, half a hole": "0.00 0.00 0.00 0.01 0.03 0.08 0.15 0.25 0.37 0.48 0.57 0.71 0.95 1.13 1.07 0.85 0.70 0.67 0.66 0.65 0.69 0.75 0.76 0.75 0.81 0.83 0.85 0.82 0.70 0.59 0.59 0.55 0.46 0.43 0.43 0.42 0.42 0.43 0.43 0.40 0.38", "LAK, whole hole": "0.00 0.00 0.00 0.00 0.01 0.05 0.14 0.24 0.33 0.46 0.63 0.81 0.99 1.08 0.91 0.69 0.56 0.51 0.50 0.52 0.58 0.63 0.63 0.62 0.64 0.68 0.66 0.64 0.56 0.45 0.39 0.39 0.37 0.34 0.34 0.35 0.37 0.38 0.36 0.34 0.33"}, "peaks_in_eV_(and_Mb)": {"r²SCAN, whole hole": "534.5 (1.16), 540.5 (0.71), 546.3 (0.39)", "r²SCAN, half a hole": "534.6 (1.15), 541.1 (0.85)", "LAK, whole hole": "534.4 (1.08), 540.6 (0.68), 546.3 (0.38)"}, "edge_eV": {"r²SCAN, whole hole": 531.54, "r²SCAN, half a hole": 531.48, "LAK, whole hole": 531.53}, "mean_energy_eV": {"r²SCAN, whole hole": 538.71, "r²SCAN, half a hole": 538.93, "LAK, whole hole": 538.66}}, "absorption_with_the_defect": {"cross-section_in_Mb_at_every_0.5_eV_from_528_eV": {"r²SCAN, whole hole": "0.00 0.00 0.00 0.00 0.00 0.03 0.10 0.25 0.47 0.65 0.67 0.68 0.78 1.00 1.06 0.81 0.62 0.55 0.58 0.64 0.65 0.72 0.76 0.71 0.63 0.58 0.62 0.62 0.52 0.42 0.37 0.35 0.36 0.38 0.39 0.39 0.36 0.34 0.36 0.36 0.36", "r²SCAN, half a hole": "0.00 0.00 0.00 0.00 0.03 0.09 0.20 0.35 0.53 0.65 0.68 0.67 0.81 1.04 1.10 0.95 0.74 0.67 0.74 0.73 0.74 0.87 0.96 0.88 0.74 0.75 0.81 0.75 0.60 0.50 0.45 0.46 0.48 0.48 0.48 0.45 0.42 0.41 0.41 0.41 0.40", "LAK, whole hole": "0.00 0.00 0.00 0.00 0.00 0.03 0.12 0.27 0.49 0.64 0.66 0.67 0.78 0.99 1.01 0.77 0.60 0.53 0.55 0.59 0.60 0.69 0.72 0.66 0.59 0.56 0.60 0.61 0.52 0.42 0.37 0.35 0.36 0.37 0.39 0.39 0.35 0.34 0.35 0.35 0.35"}, "peaks_in_eV_(and_Mb)": {"r²SCAN, whole hole": "534.8 (1.08), 538.9 (0.76), 541.2 (0.64), 545.3 (0.39)", "r²SCAN, half a hole": "534.9 (1.11), 539.0 (0.96), 541.0 (0.81), 544.9 (0.48)", "LAK, whole hole": "534.8 (1.04), 538.8 (0.73), 541.3 (0.62), 545.2 (0.39)"}, "edge_eV": {"r²SCAN, whole hole": 531.5, "r²SCAN, half a hole": 531.19, "LAK, whole hole": 531.44}, "mean_energy_eV": {"r²SCAN, whole hole": 538.59, "r²SCAN, half a hole": 538.72, "LAK, whole hole": 538.57}}, "change_from_the_perfect_film_eV": {"edge": {"r²SCAN, whole hole": -0.04, "r²SCAN, half a hole": -0.29, "LAK, whole hole": -0.09}, "mean energy": {"r²SCAN, whole hole": -0.12, "r²SCAN, half a hole": -0.22, "LAK, whole hole": -0.09}}, "run_times": ["r²SCAN ground state, with core levels and field gradients, in VASP, 2 runs (167 to 168 atoms): 502 to 866 s each on 16 vCPUs (AMD EPYC).", "r²SCAN single point with a core hole, and its absorption at that density, in VASP, 2 runs (167 to 168 atoms): 1,663 to 2,573 s each on 16 vCPUs (AMD EPYC, Intel Xeon).", "r²SCAN single point with half a core hole, and its absorption at that density, in VASP, 2 runs (167 to 168 atoms): 1,873 to 2,275 s each on 16 vCPUs (AMD EPYC, Intel Xeon).", "LAK single point with a core hole, and its absorption at that density, in VASP, 2 runs (167 to 168 atoms): 2,217 to 2,344 s each on 16 vCPUs (AMD EPYC).", "LAK ground state, with core levels and field gradients, in VASP, 2 runs (167 to 168 atoms): 606 to 861 s each on 16 vCPUs (AMD EPYC)."]}